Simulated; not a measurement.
{"formula": "Fe3Ru", "space_group": "Pmmn", "property": "plasma frequency and Fermi velocity", "method": {"name": "r²SCAN", "program": "The DFT code and BoltzTraP2 26.3.1", "known_error": "In our tests on 28 metals, its plasma frequencies missed the measured ones by 13% in the median and were mostly too high, most of all in the magnets Fe and FeSn, at 1.7 and 2.6 times the measured."}, "notes": ["BoltzTraP2 interpolated the bands from 3248 irreducible k-points. The sums over the Fermi surface are at 300 K, without spin–orbit coupling. The plasma frequency is Drude's, unscreened. All electrons are taken to have one mean free path λ, which isn't calculated. Correlations that make electrons heavier are left out.", "These are the figures of the magnetic order that is given, and can change much with that order.", "The remaining notes are on the crystal's structure and ground state.", "r²SCAN puts the magnetic metals Cr, Fe and Co too low in energy beside many of their compounds, so one that has been made can seem unstable, most of all where that element is among its competing phases.", "r²SCAN can give a metal moments that are too large, or that the real one lacks, and can choose the wrong order."], "values": {"plasma_frequency_eV": 2.62, "rms_fermi_velocity_1e5_m_per_s": 1.8, "resistivity_times_mean_free_path_1e-16_ohm_m2": 14.7, "lowest_plasma_frequency_eV": 1.82, "highest_plasma_frequency_eV": 3.08, "resistivity_times_mean_free_path_along_best_axis_1e-16_ohm_m2": 11.0, "resistivity_times_mean_free_path_along_worst_axis_1e-16_ohm_m2": 32.2}, "structure": {"origin_choice": 2, "cell": {"a": 4.276, "b": 5.005, "c": 4.665}, "sites": [["Fe", "2a", 0.25, 0.25, 0.163], ["Fe", "4e", 0.25, 0.0082, 0.6418], ["Ru", "2b", 0.25, 0.75, 0.1227]], "relaxed_in": "r²SCAN", "starting_structure": "a calculated one from the Alexandria database"}, "ground_state": {"method": "r²SCAN", "program": "dft", "energy_above_hull_meV_per_atom": 150, "magnetic_order": "antiferromagnetic"}, "notes_on_the_results": {"notes": ["The plasma frequency is 3.08 eV along b, 2.79 along a and 1.82 along c, with a root mean square of 2.62. On their own k-mesh, these sums have 1.02 states per eV and atom at the Fermi level.", "The resistivity times λ is 11.0 × 10⁻¹⁶ Ω m² along b, 12.3 along a and 32.2 along c, with a harmonic mean of 14.7."]}, "run_times": {"this_property": ["r²SCAN single point with band energies, 22 runs (16 atoms, 448 k-points, spin-polarised): from 21 s (bands at 80 k-points) to 2.1 min (bands at 303 k-points) on 16 vCPUs, summing to 22 min.", "BoltzTraP2, band interpolation and Boltzmann transport, 4 runs (16 atoms, 24 bands): from 5 s (80 irreducible k-points) to 13 s (1,210 irreducible k-points) on 4 vCPUs (Intel Xeon), summing to 30 s.", "BoltzTraP2, band interpolation and Boltzmann transport (16 atoms, 24 bands, 3,248 irreducible k-points): 46 s on 32 vCPUs (Intel Xeon).", "Together these used 6.3 vCPU-hours."]}}